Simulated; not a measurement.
{"formula": "NdAgAs2", "space_group": "Pnma", "property": "plasma frequency and Fermi velocity", "method": {"name": "r²SCAN", "program": "Our DFT code and BoltzTraP2 26.3.1", "known_error": "In our tests on 28 metals, its plasma frequencies missed the measured ones by 13% in the median and were mostly too high, most of all in the magnets Fe and FeSn, at 1.7 and 2.6 times the measured."}, "notes": ["BoltzTraP2 interpolated the bands from 290 irreducible k-points. The sums over the Fermi surface are at 300 K, without spin–orbit coupling. The plasma frequency is Drude's, unscreened. All electrons are taken to have one mean free path λ, which isn't calculated. Correlations that make electrons heavier are left out.", "The remaining notes are on the crystal's structure and ground state.", "Nd is calculated as trivalent, with its 4f electrons held in the core, so their moment and levels are left out. Its PAW file is pslibrary's, regenerated with an added f projector that was set by agreement with VASP."], "structure": {"cell": {"a": 21.362, "b": 4.027, "c": 4.076}, "sites": [["Nd", "4c", 0.115, 0.25, 0.2255], ["Ag", "4c", 0.2501, 0.25, 0.724], ["As", "4c", 0.0019, 0.25, 0.6982], ["As", "4c", 0.3383, 0.25, 0.2248]], "relaxed_in": "r²SCAN", "starting_structure": "a calculated one from the Materials Project"}, "values": {"plasma_frequency_eV": 2.29, "rms_fermi_velocity_1e5_m_per_s": 6.22, "resistivity_times_mean_free_path_1e-16_ohm_m2": 61.8, "lowest_plasma_frequency_eV": 0.7, "highest_plasma_frequency_eV": 3.23, "resistivity_times_mean_free_path_along_best_axis_1e-16_ohm_m2": 33.6, "resistivity_times_mean_free_path_along_worst_axis_1e-16_ohm_m2": 579}, "ground_state": {"method": "r²SCAN", "program": "our DFT code", "energy_above_hull_meV_per_atom": 0, "magnetic_order_without_4f_moments": "none"}, "notes_on_the_results": {"notes": ["The plasma frequency is 3.23 eV along b, 2.20 along c and 0.70 along a, with a root mean square of 2.29. On their own k-mesh, these sums have 0.11 states per eV and atom at the Fermi level.", "The resistivity times λ is 33.6 × 10⁻¹⁶ Ω m² along b, 58.8 along c and 579 along a, with a harmonic mean of 61.8."]}, "run_times": {"this_property": ["Our DFT code, r²SCAN single point with band energies, 5 runs (16 atoms, 128 k-points): from 22 s (bands at 60 k-points) to 48 s (bands at 320 k-points) on 16 vCPUs (AMD EPYC), summing to 2.6 min.", "BoltzTraP2, band interpolation and Boltzmann transport, 3 runs (16 atoms): from 5 s (6 bands, 60 irreducible k-points) to 5 s (8 bands, 290 irreducible k-points) on 4 vCPUs (Intel Xeon), summing to 15 s.", "Together these used 43 vCPU-minutes."]}}